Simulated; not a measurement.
{"formula": "TlPuWO6", "space_group": "Imma", "property": "Bader charges", "method": {"name": "r²SCAN+U (U = 1 eV on Pu and 3 eV on W), with Bader's analysis of the density", "program": "our DFT code", "known_error": "In our tests on over 100 crystals, our DFT code's and VASP's mean charges of an element differed by 0.01 e in the median, and by about 0.3 e at most, in perchlorates, where our DFT code's match a calculation with all the electrons."}, "notes": ["Sites are numbered by element in the order of the structure's list, and are given only where an element's atoms differ by 0.05 e or more.", "A Bader charge is not an oxidation state: in a salt it's usually smaller, and in an alloy it also counts how the atoms share the space.", "Our own script averages the atoms' charges, and gives any maximum of the density on a bond between two like atoms of a non-metal or metalloid to those atoms.", "The values leave out spin–orbit coupling.", "The remaining notes are on the crystal's structure and ground state.", "With spin–orbit coupling a gap in r²SCAN+U is usually too narrow, so it needn't be nearer the real one than the gap without.", "r²SCAN+U can choose the wrong magnetic order, or give one to a crystal that really has none."], "caution": "The crystal's structure or ground state is in some doubt; see the notes after the results.", "values": {"mean_charges_e": {"Tl": 0.87, "Pu": 2.7, "W": 3.26, "O": -1.14}, "charges_of_unlike_sites_e": {"O1": -1.16, "O2": -1.11, "O3": -1.14}, "mean_basin_volumes_Å3": {"Tl": 35.6, "Pu": 14.7, "W": 8.5, "O": 15.5}}, "structure": {"cell": {"a": 7.376, "b": 7.654, "c": 10.831}, "sites": [["Tl", "4e", 0, 0.25, 0.6659], ["Pu", "4a", 0, 0, 0], ["W", "4c", 0.25, 0.25, 0.25], ["O", "4e", 0, 0.25, 0.2969], ["O", "4e", 0, 0.25, 0.9166], ["O", "16j", 0.2016, 0.0714, 0.1318]], "relaxed_in": "r²SCAN+U (U = 1 eV on Pu and 3 eV on W)", "starting_structure": "a calculated one from the Alexandria database"}, "ground_state": {"method": "r²SCAN+U", "program": "our DFT code", "energy_above_hull_meV_per_atom": 144, "magnetic_order": "ferromagnetic"}, "notes_on_the_results": {"notes": ["The remaining notes are on the crystal's structure and ground state.", "The ground state's moments on plutonium are the spins alone, without the orbital moments that spin–orbit coupling brings. The real moments on plutonium, and their order, may be quite different, or they may vanish."]}, "run_times": {"this_property": ["Our DFT code, r²SCAN+U single point with Bader charges (18 atoms, 128 k-points, spin-polarised): 47 s on 16 vCPUs (Intel Xeon)."]}}